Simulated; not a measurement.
{"formula": "Zn3TeS2", "space_group": "Cc", "property": "point defect", "of": {"defect": "F on Te's site"}, "method": {"name": "HSE06 supercell at one k-point, with the atoms held where r²SCAN left them after a search in PBEsol, and corrected for its size", "program": "VASP 6.6.1, with our DFT code for the band gap and the permittivities, and pydefect 0.10.1 for the correction"}, "notes": ["Charges from +1 to −1 were calculated, in a supercell of 48 atoms whose images lie 10.5 Å apart. There, at one mean-value k-point, away from Γ, VASP relaxed eleven defect structures with PBEsol, and then, with r²SCAN, the best at each charge that the defect held. A relaxation stops, often at its first step in the second functional, once it is predicted to gain under 4 meV more in the first or 8 meV in the second, and that gain is counted. One that runs out of steps may have up to 50 meV left. The size correction (after Kumagai and Oba) uses a static permittivity of 9.6 to 9.7 by axis.", "Only the nearest neighbours are listed, so longer bonds may be left out.", "The remaining notes are on the crystal's structure and ground state.", "The gap in r²SCAN is typically 20 to 30% too narrow, by our tests."], "caution": "Some of these results are doubtful; see the notes after them.", "structure": {"cell": {"a": 6.892, "b": 11.947, "c": 6.883, "beta": 109.35}, "sites": [["Zn", "4a", 0, 0.0813, 0], ["Zn", "4a", 0.0364, 0.2355, 0.5024], ["Zn", "4a", 0.0448, 0.3992, 0.0326], ["Te", "4a", 0.4021, 0.0859, 0.1348], ["S", "4a", 0.4005, 0.2568, 0.6369], ["S", "4a", 0.4021, 0.4171, 0.1359]], "relaxed_in": "r²SCAN", "starting_structure": "a calculated one from the Alexandria database"}, "values": {"host_band_gap_eV": 2.58, "stable_charges": [1, -1], "transition_levels": [{"charges": "+1/-1", "above_valence_band_eV": 1.95, "below_conduction_band_eV": 0.63}]}, "ground_state": {"method": "r²SCAN", "program": "our DFT code", "energy_above_hull_meV_per_atom": 42, "magnetic_order": "none"}, "notes_on_the_results": {"notes": ["VASP then ran HSE06 on three of the defect's structures and on the perfect cell, with the atoms held. Those are the states that were stable in r²SCAN or might become so, and the hybrid hasn't tested any other charge. The valence-band top is the perfect cell's highest level, moved by r²SCAN's step from its k-point to the true top, and the gap of 2.6 eV is HSE06's by our DFT code. These values leave out spin–orbit coupling, which narrows the ground state's gap by 0.10 eV.", "As the Fermi level rises through the gap, the defect's charge goes from +1 to −1. (+1/−1) lies 1.95 eV above the valence-band top and 0.63 eV below the conduction-band bottom. It takes more than one electron at once (negative U), and there the charge 0 lies 0.56 eV higher.", "Counting from the valence-band top, the study from r²SCAN's energies, in the same gap, has (+1/−1) at 1.84 eV.", "At a charge of +1, it has 2 Zn at 2.00 Å, where Te had 4 Zn at 2.59 to 2.63 Å (of which 2 Zn are now 3.56 to 3.61 Å away), and lies 0.8 Å off the site. At a charge of −1, it has 2 Zn at 2.01 Å, where Te had 4 Zn at 2.59 to 2.63 Å (of which 2 Zn are now 2.95 to 3.18 Å away), and lies 1.2 Å off the site, and 2 Zn atoms have moved 0.8 to 0.9 Å off their sites.", "HSE06 often makes so wide a gap too narrow, by a few tenths of an eV or, in the widest, by over 2 eV, so levels may lie further from one edge or both than is given, and one just inside the true gap may be missed."], "on_the_method": {"known_error": "Twenty donors' levels were 0.13 eV from measured ones on average, but the eight deeper than 0.1 eV were 0.3 off and the worst 1.2."}}, "run_times": {"this_property": ["Our DFT code, r²SCAN single point (12 atoms, 36 k-points): 11 s on 4 vCPUs (Intel Xeon 6975P-C).", "Our DFT code, HSE06 single point (12 atoms, 36 k-points): 83 s on 16 vCPUs (Intel Xeon).", "Our DFT code, r²SCAN single point with band energies (12 atoms, 80 k-points, bands at 4 k-points): 13 s on 4 vCPUs (Intel Xeon 6975P-C).", "Our DFT code, r²SCAN DFPT Γ-point phonons, permittivity and Born charges with their ground state (12 atoms, 4×4×4 k-mesh, further k-points of its own for the field's response): 1.8 min on 16 vCPUs (AMD EPYC).", "pydefect, finite-size charge corrections, 12 runs: 2 to 3 s each on 4 vCPUs, summing to 26 s.", "Its runs, timed or not, include those on the perfect crystal, and the semilocal search for the defect's structures."]}}